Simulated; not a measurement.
{"formula": "Ti3Ru4Ga", "space_group": "R-3m", "property": "optical response and colour of a metal", "method": {"name": "r²SCAN", "program": "dft", "known_error": "In our tests on 21 metals, its reflectance near 633 nm missed the measured one by 4 percentage points in the median, but by 19 to 28 in copper, TiN and AuAl₂, and in an earlier test by 38 in VN."}, "notes": ["The spectrum is that of independent particles, without local fields or spin–orbit coupling. The free electrons' damping isn't calculated, but taken as 0.1 eV. The transitions between bands are smeared by 0.1 eV, and their lifetimes, which would smooth peaks and dips, are left out.", "A reflectance is a flat surface's at normal incidence, and the colour is that of its mirror reflection in daylight. They and ε are means over polarisations. The film is free-standing and has that mean ε, and the sunlight is AM1.5G. The sphere is far smaller than the wavelength, and a value for a range is a mean over photon energy.", "The lowest plasmon is taken as the first energy at which ε₁ rises through zero with an ε₂ under 2, or under 5 if that zero is sharp. The strongest peak of energy loss can lie far higher. Over 8 eV ε₁ often grazes zero, so the plasmon can be many eV wide, and another zero could have counted. Its energy hasn't been tested against measurement."], "caution": "The crystal's structure or ground state is in some doubt; see the notes after the results.", "structure": {"cell": {"a": 4.318, "c": 21.015}, "sites": [["Ti", "3a", 0, 0, 0], ["Ti", "6c", 0, 0, 0.2461], ["Ru", "6c", 0, 0, 0.1225], ["Ru", "6c", 0, 0, 0.3743], ["Ga", "3b", 0, 0, 0.5]], "relaxed_in": "r²SCAN", "starting_structure": "a guess, made by putting other elements into another crystal's structure, and relaxing or resizing it with learned potentials"}, "values": {"unscreened_plasma_energy_of_free_electrons_eV": 3.75, "least_unscreened_plasma_energy_over_polarisations_eV": 3.7, "polarisation_of_plasmon_and_onset": "none, as they are those of the mean ε", "lowest_plasmon_eV": 14.3, "interband_onset_eV": null, "reflectance_percent": {"450 nm": 60, "550 nm": 59, "633 nm": 58, "650 nm": 57}, "permittivity_at_633_nm": {"ε1": 29, "ε2": 35}, "interband_ε2": {"0.5 eV": 40, "0.75 eV": 10, "1 eV": 7.6, "1.25 eV": 9.4, "1.5 eV": 20, "2 eV": 36, "3 eV": 30, "5 eV": 14}, "colour_CIELAB": {"L*": 81, "a*": 0, "b*": 0, "C*": 0}, "sunlight_absorbed_by_an_opaque_piece_percent": 45, "daylight_through_a_10_nm_film_percent": 10, "width_of_hyperbolic_range_eV": 0.0, "absorption_of_a_small_sphere_in_water_um2_per_um3": {"400 to 700 nm": 6.3, "700 to 1350 nm": 2.0}, "mean_interband_ε2_from_800_to_2500_nm": 14}, "ground_state": {"method": "r²SCAN", "program": "dft", "energy_above_hull_meV_per_atom": 0, "magnetic_order": "none"}, "notes_on_the_results": {"notes": ["The free electrons' plasma energy is 3.75 eV (3.7 across c and 3.8 along c). The mean ε₁ first rises through zero at 0.81 eV, but with an ε₂ of 11 that is too damped to count as a plasmon. The lowest zero that is sharp, or has little loss, is the plasmon at 14.30 eV.", "Up to 8 eV, the mean ε₂ of the transitions between bands has a local peak of 38 at 2.2 eV. It is already over 1 at 0.3 eV, the lowest energy that is looked at, so no onset is given. A clear window, in which it stays under 1 just above the plasmon, is looked for only where the plasmon lies under 5 eV.", "At 633 nm, depending on the polarisation, it reflects 59% across c and 57% along c, a contrast of 2 points.", "Between 0.5 and 5 eV, a small sphere of it in water absorbs with its most prominent peak at 0.80 eV, where its cross-section for each volume is 7.7 μm² per μm³ and ε is −1.5 + 9.6i for the polarisation that absorbs most. By 5 eV that cross-section has risen further, to 34. The sphere's plasmon needs ε₁ near −3.5 and a small ε₂.", "The remaining notes are on the crystal's structure and ground state.", "Learned potentials relaxed some other structures of this formula and put them higher, and DFT didn't calculate them, so one may still be lower."]}, "run_times": {"this_property": ["r²SCAN single point with independent-particle optics (8 atoms, 500 k-points, 71 empty bands): 76 min on 4 vCPUs (AMD EPYC)."]}}